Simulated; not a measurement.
{"formula": "CsBiCuBr6", "space_group": "P1", "property": "magnetic ground state among collinear orders", "method": {"name": "r²SCAN+U+rVV10 (U = 3 eV on Cu)", "program": "dft", "known_error": "It can choose the wrong order, or give one to a crystal that really has none, and on three antiferromagnets of divalent Cu in our tests, r²SCAN with a U made the strongest coupling 1.3 to 1.9 times the measured one. Its competing phases and elements may have used any of our builds. Put on one zero, their energies agreed within 0.13 meV per atom in nine of ten, but about one magnetic run in fifty ended in another state."}, "notes": ["The moments are spins alone, and a site's is that within a sphere whose radius is about 0.4 of its atom's shortest bond.", "A label such as Br1 counts that element's sites, in the structure's order.", "The values with spin–orbit coupling rest on a further run, with no atom moved and the spins started along c. All the others leave it out.", "In our tests on five chlorides and bromides, the gap in r²SCAN with a U was up to 1.5 eV too narrow.", "Where Cu is beyond divalent, the gap and the moments can be false: r²SCAN with a U gave both to LaCuO₃, whose films are paramagnetic metals (Wang et al., arXiv:2504.07369, 2025)."], "caution": "Some of these results are doubtful; see the notes after them.", "values": {"magnetic_order": "ferromagnetic", "kind_of_order_is_decided_in_this_method": false, "net_moment_μB_per_formula_unit": 1.0, "magnetisation_T": 0.039, "site_moments_μB": {"Cu": 0.46, "Br1": 0.09, "Br2": 0.1, "Br4": 0.1, "Br5": 0.07}, "with_spin_orbit": {"sizes_of_spin_moments_μB": {"Cu": 0.46}, "net_spin_moment_μB_per_formula_unit": 0.99}, "without_it_on_the_same_k_points": {"sizes_of_spin_moments_μB": {"Cu": 0.46}, "net_spin_moment_μB_per_formula_unit": 1.0}, "list_of_orders": [{"order": "spins opposed in all of the Cu–Cu pairs at 6.69 Å, all at 6.74 Å and none at 7.00 Å", "energy_meV_per_magnetic_atom": -0.3}, {"order": "spins opposed in none of the Cu–Cu pairs at 6.69 Å, none at 6.74 Å and all at 7.00 Å", "energy_meV_per_magnetic_atom": -0.2}, {"order": "spins opposed in all of the Cu–Cu pairs at 6.69 Å, all at 6.74 Å and all at 7.00 Å", "energy_meV_per_magnetic_atom": -0.1}, {"order": "parallel spins", "energy_meV_per_magnetic_atom": 0}]}, "structure": {"cell": {"a": 6.736, "b": 6.687, "c": 7.001, "alpha": 94.72, "beta": 102.29, "gamma": 101.24}, "sites": [["Cs", "1a", 0, 0, 0], ["Bi", "1a", 0.4716, 0.5595, 0.5496], ["Cu", "1a", 0.879, 0.2826, 0.4308], ["Br", "1a", 0.0769, 0.566, 0.2955], ["Br", "1a", 0.2098, 0.1808, 0.5798], ["Br", "1a", 0.4268, 0.7663, 0.883], ["Br", "1a", 0.5645, 0.3222, 0.2053], ["Br", "1a", 0.7118, 0.9174, 0.4356], ["Br", "1a", 0.8301, 0.4479, 0.7614]], "relaxed_in": "r²SCAN+U+rVV10 (U = 3 eV on Cu)", "starting_structure": "a calculated one from the Alexandria database"}, "ground_state": {"method": "r²SCAN+U+rVV10", "program": "dft", "energy_above_hull_meV_per_atom": 53}, "notes_on_the_results": {"notes": ["By their coarse meshes of k-points, the list's energies can be several meV off.", "The crystal's relaxation moved far from the starting structure.", "The magnetic order is undecided, since the lowest states are too close to rank with confidence. One of them has opposed spins and no net moment, and the values are for another.", "No state is clearly lower than this one, of those found from 13 collinear starts. The list's distances and energies, per Cu, are from rougher runs with fewer k-points, on the structure relaxed from parallel spins. With the full k-points, and relaxed only where that promised a gain, the best other state lies 0.3 meV per Cu lower. That is so slight that parallel spins are shown by convention. The gap depends on the order: in r²SCAN+U+rVV10 and on the same k-points, another state, with opposed spins and no net moment, has a gap that is 0.07 eV wider. The list leaves out further states, from +1.5 up.", "The electrons with a U may settle in several states, and this is the lowest that a search found in this cell."]}}